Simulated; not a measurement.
{"material": "I4₁md NbAs(001) on Pm-3m YPd₃(110)", "family": "joints between two conductors", "design": {"substrate": "YPd3", "film": "NbAs", "fit": 1}, "method": "One abrupt interface between two stoichiometric slabs in vacuum, at 0 K, with the film strained to the substrate. Indices are on the axes of each space group's standard setting. Each crystal was relaxed beforehand in r²SCAN+rVV10 in VASP. The learned potential PET-MAD ranked its faces and endings, and with D3 chose the arrangement, and but for magnetic metals and some other magnets set the film's thinning and inner displacements and each slab's far face, which DFT holds as they are. On earlier builds of our DFT code (PAW, 480 eV, dipole correction), r²SCAN+rVV10 first relaxed up to 6 Å on each side of the interface, and the same atoms of each slab alone, for up to three pairs of endings. The reported pair is the one that then had the highest work of separation less the cost of its two cuts, which is the potential's less what the bare slabs gain in DFT. The (001) of NbAs is cut with its metal outermost. Wherever its bare slab's outer plane isn't yet wholly of As, the method starts that slab again with its outer bilayer slid and turned over, so that each Nb lies over an atom of As in the next bilayer, and each As over one of Nb. The film is then joined to the substrate again. PET-MAD, with D3, tries 48 placings of the two relaxed slabs as rigid bodies, and r²SCAN+rVV10 relaxes the best. That cell ends 0.40 J/m² below the first, so it's reported, and its positions from the learned potential are that placing's. In the reported joined cell, NbAs's outer plane is wholly of As. The other bare slab is the search's own, and may not be its lowest.", "check_against_measurements": {"summary": "The works were compared with published values for 30 pairs. The 6 pairs of solid elements, whose values rest on estimated surface energies, were 0.27 J/m² off (root mean square), but the 24 of a metal on a carbide, nitride or boride, mostly measured as liquid drops and then raised by 28% (the median by which the solid metals' calculated surface energies exceed their liquids' measured surface tensions), were 1.3 J/m² too high on average, and their differences hardly beat predicting none (1.15 against 1.26 J/m²). The work functions of 41 faces, nearly all of elements, were 0.31 eV off, and 0.11 eV too low on average. Works between other compounds, and the distance, are unchecked. About a fifth of the library was added after this comparison: most of its magnets, ordered alloys and semimetals, every crystal of over 24 atoms, and those with Pr, Nd or a noble gas.", "properties": {"work of separation": {"bar": "missed, with an error in a change of 1.18 J/m², against a bar of 0.45 and 1.44 for predicting no change", "least_change_taken_as_resolved": "1.45 J/m²"}, "contact potential": {"bar": "missed, with an error in a change of 0.41 eV, against a bar of 0.30 and 0.82 for predicting no change", "least_change_taken_as_resolved": "0.45 eV"}}}, "warnings": ["Nothing tests how far the two crystals would react in time, or whether this interface could be grown. Other faces, endings or oxygen contents can give very different values."], "caution": "Some of these results are doubtful; see the notes after them.", "substrate": {"formula": "YPd3", "space_group": "Pm-3m", "lattice_lengths_A": [4.083, 4.083, 4.083], "face": "(110)", "cells_in_the_ending": 1, "outer_planes_before_relaxing": "Pd₂, YPd at 1.4 Å, Pd₂ at 2.9 Å", "on_the_relaxed_bare_face": "each element's outermost atom lies at a depth of 0.0 Å for Pd and 1.2 Å for Y", "bare_work_function_eV": 4.48}, "film": {"formula": "NbAs", "space_group": "I4_1md", "lattice_lengths_A": [3.454, 3.454, 11.718], "face": "(001)", "cells_in_the_ending": 1, "outer_planes_before_relaxing": "Nb, As at 1.0 Å, Nb at 2.9 Å", "on_the_relaxed_bare_face": "each element's outermost atom lies at a depth of 0.0 Å for As and 1.0 Å for Nb", "note": "The lattice lengths are the unstrained crystal's, and the bare levels the strained film's.", "bare_work_function_eV": 4.47}, "fit": "6 cells of NbAs(001) on 3 of YPd₃(110), with [010] along [1-11], in 70.7 Å² and 96 atoms; the film is strained by +2.4% and −3.5% in the plane and +0.8% along its normal", "values": {"work_of_separation_J_per_m2": 2.32, "shortest_distance_across_A": 2.31, "contact_potential_eV": -0.01}, "standard_errors": {}, "definitions": {"work_of_separation_J_per_m2": "The energy to part the interface into two relaxed slabs, with the film still strained.", "shortest_distance_across_A": "The shortest distance between an atom of the substrate and one of the film.", "contact_potential_eV": "The film's work function less the substrate's, on the bare faces that join."}, "search": ["the learned potential PET-MAD, with D3's dispersion, relaxed 30 placings of 3 pairs of endings, and has a work of separation of 4.12 J/m² for the first joined cell, against its own bare slabs", "YPd₃ ends, before relaxing and in one cell of its face, in Pd₂, YPd at 1.4 Å, Pd₂ at 2.9 Å", "NbAs ends, before relaxing and in one cell of its face, in Nb, As at 1.0 Å, Nb at 2.9 Å"], "other_endings": ["ranked 0.44 J/m² behind, before the first pair was started again, was the pair with YPd₃ ending in Pd, YPd at 1.4 Å, Pd₂ at 2.9 Å (the cut goes through a plane of Pd₂, and leaves it partly filled, with Pd)", "ranked 1.08 J/m² behind, before the first pair was started again, was the pair with YPd₃ ending in YPd, Pd₂ at 1.4 Å, YPd at 2.9 Å", "only the first pair of endings was started again, so the others' values aren't given"], "bonding": "shortest distance across 2.31 Å (As–Pd, the film's atom first); contacts within 1.17 times their covalent radii and 0.7 Å of both atoms' shortest: As–Pd 15.6 per nm² at 2.31–2.83 Å, Nb–Pd 2.8 per nm² at 2.95–2.99 Å", "structure": {"cell_A": [[4.083, 5.774, 0.0], [-8.166, 5.774, 0.0], [0.0, 0.0, 35.84]], "symbols": "Y Pd Pd Pd Y Pd Pd Pd Y Pd Pd Pd Y Pd Pd Pd Y Pd Pd Pd Y Pd Pd Pd Y Pd Pd Pd Y Pd Pd Pd Y Pd Pd Pd Y Pd Pd Pd Y Pd Pd Pd Y Pd Pd Pd As Nb As Nb As Nb As Nb As Nb As Nb As Nb As Nb As Nb As Nb As Nb As Nb As Nb As Nb As Nb As Nb As Nb As Nb As Nb As Nb As Nb As Nb As Nb As Nb", "substrate_atoms": 48, "positions_from_the_learned_potential_A": [[-4.08, 5.78, 7.14], [-4.08, 8.66, 7.19], [-2.04, 7.2, 8.45], [-6.12, 4.35, 8.45], [-4.08, 8.66, 9.97], [-4.08, 5.78, 9.91], [-6.12, 4.33, 11.39], [-2.04, 7.22, 11.39], [-4.08, 5.77, 12.85], [-4.08, 8.66, 12.82], [-2.04, 7.23, 14.24], [-2.04, 10.1, 14.24], [-4.08, 8.66, 15.75], [-4.08, 5.77, 15.69], [-6.13, 4.37, 16.99], [-2.04, 7.17, 16.99], [0.0, 0.01, 7.14], [0.0, 2.89, 7.19], [-6.12, 7.2, 8.45], [2.04, 4.35, 8.45], [-0.0, 2.89, 9.97], [0.0, 0.0, 9.91], [2.04, 4.33, 11.39], [-6.12, 7.22, 11.39], [-0.0, 0.0, 12.85], [-0.0, 2.89, 12.82], [-6.12, 7.23, 14.24], [2.04, 4.32, 14.24], [0.0, 2.89, 15.75], [4.08, 5.77, 15.69], [2.04, 4.37, 16.99], [-6.12, 7.17, 16.99], [0.0, 5.78, 7.14], [-4.08, 2.89, 7.19], [2.04, 7.2, 8.45], [-2.04, 4.35, 8.45], [-4.08, 2.89, 9.97], [0.0, 5.78, 9.91], [-2.04, 4.33, 11.39], [2.04, 7.22, 11.39], [-0.0, 5.77, 12.85], [-4.08, 2.89, 12.82], [-2.04, 1.45, 14.24], [-2.04, 4.32, 14.24], [-0.0, 8.66, 15.75], [-0.0, 5.77, 15.69], [-2.05, 4.37, 16.99], [2.04, 7.17, 16.99], [-4.79, 4.82, 28.7], [-2.41, 5.3, 27.78], [-3.77, 6.27, 25.76], [-3.43, 3.86, 24.75], [-2.41, 5.3, 22.84], [-4.79, 4.82, 21.88], [0.65, 0.97, 19.07], [-0.37, 8.19, 20.09], [0.66, 0.97, 28.7], [-5.13, 7.23, 27.78], [1.68, 2.42, 25.76], [-6.15, 5.78, 24.75], [-5.13, 7.23, 22.84], [0.65, 0.97, 21.88], [-2.07, 2.89, 19.07], [-5.13, 7.23, 20.09], [-2.07, 2.9, 28.7], [0.31, 3.38, 27.78], [-1.05, 4.34, 25.76], [-0.71, 1.93, 24.75], [0.31, 3.38, 22.84], [-2.07, 2.9, 21.88], [2.7, 3.86, 19.07], [-2.41, 5.3, 20.09], [-2.75, 7.71, 28.7], [-0.37, 8.19, 27.78], [-1.73, 9.15, 25.76], [-1.39, 6.74, 24.75], [-0.37, 8.19, 22.84], [-2.75, 7.71, 21.88], [-0.03, 5.78, 19.07], [2.36, 6.26, 20.09], [2.7, 3.86, 28.7], [-3.09, 10.12, 27.78], [3.72, 5.3, 25.76], [-4.11, 8.67, 24.75], [-3.09, 10.11, 22.84], [2.7, 3.86, 21.88], [-2.75, 7.71, 19.07], [-3.09, 10.11, 20.09], [-0.02, 5.79, 28.7], [2.35, 6.27, 27.78], [1.0, 7.23, 25.76], [1.34, 4.82, 24.75], [2.36, 6.26, 22.84], [-0.03, 5.78, 21.88], [-4.79, 4.82, 19.07], [0.31, 3.38, 20.09]], "relaxed_positions_A": [[-4.08, 5.78, 7.14], [-4.08, 8.66, 7.19], [-2.04, 7.2, 8.45], [-6.12, 4.35, 8.45], [-4.08, 8.66, 9.97], [-4.08, 5.78, 9.91], [-6.12, 4.33, 11.39], [-2.04, 7.22, 11.39], [-4.06, 5.74, 12.86], [-4.05, 8.63, 12.84], [-2.02, 7.2, 14.3], [-2.01, 10.04, 14.3], [-4.14, 8.55, 15.71], [-4.02, 5.69, 15.81], [-6.18, 4.15, 17.1], [-1.91, 7.07, 17.12], [0.0, 0.01, 7.14], [0.0, 2.89, 7.19], [-6.12, 7.2, 8.45], [2.04, 4.35, 8.45], [-0.0, 2.89, 9.97], [0.0, 0.0, 9.91], [2.04, 4.33, 11.39], [-6.12, 7.22, 11.39], [0.03, -0.03, 12.81], [0.0, 2.86, 12.83], [-6.09, 7.15, 14.25], [2.06, 4.27, 14.17], [0.09, 2.8, 15.67], [4.14, 5.68, 15.65], [2.02, 4.45, 16.84], [-6.13, 6.91, 17.09], [0.0, 5.78, 7.14], [-4.08, 2.89, 7.19], [2.04, 7.2, 8.45], [-2.04, 4.35, 8.45], [-4.08, 2.89, 9.97], [0.0, 5.78, 9.91], [-2.04, 4.33, 11.39], [2.04, 7.22, 11.39], [-0.0, 5.77, 12.81], [-4.06, 2.87, 12.86], [-2.0, 1.42, 14.26], [-1.99, 4.3, 14.3], [0.1, 8.65, 15.76], [0.05, 5.8, 15.63], [-1.75, 4.4, 17.15], [2.21, 7.13, 17.08], [-5.2, 5.05, 28.53], [-2.82, 5.53, 27.61], [-4.18, 6.49, 25.58], [-3.84, 4.08, 24.58], [-2.82, 5.52, 22.66], [-5.2, 5.04, 21.74], [0.21, 1.2, 18.81], [-0.83, 8.41, 19.86], [0.25, 1.2, 28.53], [-5.54, 7.45, 27.61], [1.27, 2.64, 25.58], [-6.56, 6.01, 24.58], [-5.53, 7.45, 22.69], [0.25, 1.2, 21.72], [-2.59, 3.02, 18.88], [-5.53, 7.46, 19.98], [-2.47, 3.12, 28.53], [-0.09, 3.6, 27.61], [-1.45, 4.56, 25.58], [-1.11, 2.16, 24.58], [-0.11, 3.6, 22.66], [-2.48, 3.13, 21.68], [2.31, 4.03, 19.09], [-2.78, 5.54, 19.89], [-3.16, 7.93, 28.53], [-0.78, 8.42, 27.61], [-2.14, 9.38, 25.58], [-1.79, 6.97, 24.58], [-0.76, 8.41, 22.65], [-3.15, 7.93, 21.72], [-0.39, 5.98, 18.84], [1.94, 6.46, 19.94], [2.29, 4.09, 28.53], [-3.5, 10.34, 27.61], [3.31, 5.53, 25.58], [-4.52, 8.89, 24.58], [-3.5, 10.34, 22.67], [2.28, 4.08, 21.79], [-3.24, 8.03, 18.86], [-3.46, 10.4, 19.92], [-0.43, 6.01, 28.53], [1.95, 6.49, 27.61], [0.59, 7.45, 25.58], [0.93, 5.04, 24.58], [1.94, 6.5, 22.68], [-0.43, 6.02, 21.7], [-5.1, 5.14, 18.98], [-0.14, 3.57, 19.86]], "largest_force_eV_per_A": 0.033}, "notes_on_the_results": {"warnings": ["The joined cell has rearranged, moving an atom of Nb in NbAs by 2.1 Å, and another search could end elsewhere.", "Alone, the slab of NbAs has rearranged, moving an atom of Nb by 2.1 Å, much as in the joined cell. Its bare levels are that slab's, and the work is measured against it.", "The new slab is one more start, and not a search of the face's reconstructions, and the second joined cell is one more placing. A lower joined cell would have a higher work, and could have another line-up and dipole. The comparison with measurements had each search's own bare slabs and joined cell, so it doesn't test a work that is found this way.", "The pairs of endings were ranked before this one was started again, and another could come first if it were too. The standard errors don't allow for that, or for a tie between endings."]}, "run_times": ["structure search with the learned potential PET-MAD and D3 (96 atoms): 162 s on 16 vCPUs (AMD EPYC).", "r²SCAN+rVV10 relaxation of a slab in our DFT code, 7 runs (48 to 96 atoms): 47 to 185 s each on 16 vCPUs (AMD EPYC).", "r²SCAN+rVV10 single point of a slab in our DFT code, 7 runs (48 to 96 atoms): 40 to 505 s each on 16 vCPUs (AMD EPYC, Intel Xeon).", "r²SCAN+rVV10 single point of a slab in our DFT code, 2 runs (96 atoms): 150 to 177 s each on 16 vCPUs (AMD EPYC).", "r²SCAN+rVV10 single point of a slab in our DFT code, 3 runs (48 atoms): 61 to 93 s each on 8 vCPUs (AMD EPYC).", "r²SCAN+rVV10 relaxation of a slab in our DFT code, 2 runs (48 to 96 atoms): 42 to 426 s each on 8 vCPUs (AMD EPYC).", "search of a film's placings with the learned potential PET-MAD and D3 (96 atoms): 39 s on 16 vCPUs (Intel Xeon)."]}